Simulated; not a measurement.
{"property": "hyperfine couplings of a paramagnetic defect, as ESR and ENDOR would see them", "host": "hafnon, HfSiO₄", "formula": "HfSiO4", "defect": "La on a site of Hf next to an interstitial H", "symbol": "La_Hf–H_i", "charge": 2, "spin_S": "1", "method": "Every coupling is calculated by DFT, and not measured, in the plane-wave PAW program VASP 6.6.1 (a patched build), with the tensors as in Szász, Hornos, Marsman and Gali (Phys. Rev. B 88, 075202). Each is under its method's name: the screened hybrid HSE06; DD-PBE0, an unscreened hybrid with a share of 1/ε∞ = 0.269 of exact exchange (with ε∞ from r²SCAN in our DFT code); the meta-GGA r²SCAN; or the GGA PBEsol. With less exact exchange a trapped carrier tends to spread further. The cell has 180 sites, on r²SCAN's lattice from our DFT code, with the Γ point alone, a cutoff of 400 eV and the PAW files H, Hf_sv, La_GW, O and Si_GW. The starting structure and the spin came from an earlier search over sites, shapes and spins, in r²SCAN and HSE06 in our DFT code. HSE06 relaxed it at that spin, aiming at forces under 0.05 eV/Å. Each method was then made self-consistent at that one structure and spin, from HSE06's orbitals. The contact term includes VASP's perturbative term for the core's polarisation at O, which VASP finds with a GGA's potential in every method. It leaves out the frozen core's polarisation at Hf, La and Si. No quadrupole coupling is given for La and Hf, as the field gradient there depends too much on the PAW file or on spin–orbit coupling. No zero-field splitting is given, since this method can't give one for spins on heavier atoms or on separate anions. The calculation is scalar-relativistic, with no spin–orbit coupling, and so has no g shift and no orbital term. It has no vibrations either. Nuclear spins, moments and abundances are from EasySpin's table, after Stone (IAEA INDC(NDS)-0658 and 0650).", "lab_check": "For nuclei other than transition-metal guests' own, the method passed its check against 73 measured couplings of 45 centres: HSE06's median error in a coupling's size was 7%, with 65 within 30%. DD-PBE0's was 7%, r²SCAN's 10% and PBEsol's 19%. HSE06's median error in 16 measured quadrupole couplings' sizes was 8%, and 58 of 71 centres had the point group of their source's model. Signs weren't checked, and many of the measured values were read from abstracts or from others' tables. Another 8 measured centres have no finished calculation.", "known_error": "In tests in HSE06 on a few centres, the largest coupling of the atom with the most spin changed by up to 7% in a cell twice as large (5 centres, in SiC, AlN, Si₃N₄ and HfO₂), by up to 3% with a higher cutoff and finer grids (9 centres), and by under 1% when relaxed further (10). In the first two of those tests, weaker couplings changed by up to 11% and 6%. All of those were at the Γ point. For five more centres in smaller cells of InGaZnO₄, In₂O₃ and ZnO, three of them at a mean-value point, the higher cutoff and finer grids changed none by over 4%. In narrower gaps the spin reaches further, and the errors are larger: for Se⁺ in Si, in PBEsol, 512 sites on a mesh changed the nearest Si's coupling by about 20%, and a weaker one by over a factor of two. Each PAW file was tested on a few small radicals or free ions, against all-electron X2C in PySCF in the same functional, with the coupling's operator by our own code. Each isotope below has VASP's error in a for the worst test with s-like spin, and for the worst with pure p or d spin, whose a comes from polarisation alone, where there was such a test. Those errors are percentages of the all-electron HSE06 value, and a positive one lies on the side away from zero. With p or d spin, much of r²SCAN's and PBEsol's difference from HSE06 in a is this error in the core's treatment, so b and the atoms' spins compare the functionals more fairly. The field gradients weren't tested in that way. Quadrupole couplings of B, Zn, Ga, Ge and In may be somewhat off. Searching 61 defects again, with three times the random moves, found a lower state at 7 of their 183 stable charges (4%).", "definitions": "Couplings are for H = S·A·I, with the state's whole spin S, and include the sign of the isotope's magnetic moment. The isotropic part a is the contact term. The axial part b is half of the dipolar principal value of largest size, so an axial tensor has a + 2b along its axis and a − b across it. At g = 2, 28.0 MHz splits a line by 1 mT. Vzz is the electric field gradient's principal value of largest size, and η is |Vxx − Vyy|/|Vzz|. In the methods other than HSE06, b and Vzz are from the principal values whose axes lie nearest to HSE06's. An atom's spin is the net spin, in electrons, of all the space that is nearer to it than to any other atom, so a vacancy's is shared among its neighbours. The parts by angular momentum are those within its PAW sphere, which misses much of a diffuse orbital and can take in some of a neighbour's. Places are in Å from the defect's middle. They and the axes are in the Cartesian frame of the primitive cell below. A small v is a vacancy.", "notes": ["The atom with the most spin lies 4.8 Å from the defect, so the defect's images in the next cells may have helped to set its place."], "structure_in_HSE06": {"in_words": "One La lies on an 8-fold site of Hf, with 8 O at 2.33 to 2.47 Å and 1 H at 2.65 Å. One H lies between the sites, with 1 O at 0.99 Å. Those two atoms are 2.65 Å apart. Of the host's other atoms, these have drawn apart: O–Hf from 2.26 to 2.95 Å.", "atoms_as_element_x_y_z_spin": ["La 0.70 -1.08 0.32 0.01", "H -0.70 1.08 -0.32 0.00", "O 0.26 1.28 -0.21 0.00", "O -2.56 1.19 -0.75 0.00", "Si 0.57 2.57 -1.25 0.00", "O -1.59 -0.89 0.70 0.00", "O -1.49 2.42 1.42 0.00", "O 0.56 -3.41 0.01 0.07", "O 0.64 -2.18 2.44 0.00", "O 3.07 -0.85 0.63 0.08", "O 1.87 -0.92 -1.79 0.00", "O -0.67 -0.93 -1.72 0.00", "O -0.63 2.53 -2.32 0.00", "O 0.62 0.37 2.33 0.00", "Si -2.70 2.41 0.33 0.00", "Hf 0.58 2.44 1.89 0.00", "O 0.65 3.65 -0.08 0.00", "Hf -2.71 -0.93 -1.18 0.00", "O 0.86 -5.76 -0.50 0.53", "O 5.42 -1.17 1.11 0.55", "O 1.77 -7.45 -1.61 0.39", "O 7.14 -2.09 2.23 0.34"]}, "spin_on_all_atoms_by_element": {"HSE06": {"H": 0.0, "Hf": -0.04, "La": 0.01, "O": 2.06, "Si": -0.02}, "DD-PBE0": {"H": 0.0, "Hf": -0.04, "La": 0.01, "O": 2.06, "Si": -0.02}, "r²SCAN": {"H": 0.0, "Hf": -0.04, "La": 0.01, "O": 2.05, "Si": -0.03}, "PBEsol": {"H": 0.0, "Hf": -0.03, "La": 0.01, "O": 2.03, "Si": -0.01}}, "isotopes": {"¹³⁹La": {"I": "7/2", "γ/2π_MHz/T": 6.061, "Q_barn": 0.2, "natural_abundance_percent": 99.91, "tests_on_radicals": {"with pure d spin": "none", "with s-like spin": {"all_electron_a_in_HSE06_MHz": 2920, "VASP's_error_percent": {"HSE06": -8, "r²SCAN": -11, "PBEsol": -17}}, "VASP's_error_in_b_in_HSE06_percent": -2}}, "¹H": {"I": "1/2", "γ/2π_MHz/T": 42.577, "natural_abundance_percent": 99.9885, "tests_on_radicals": {"with s-like spin": {"all_electron_a_in_HSE06_MHz": 1440, "VASP's_error_percent": {"HSE06": 0, "r²SCAN": 1, "PBEsol": 0}}}}, "¹⁷O": {"I": "5/2", "γ/2π_MHz/T": -5.774, "Q_barn": -0.0256, "natural_abundance_percent": 0.038, "tests_on_radicals": {"with s-like spin": {"all_electron_a_in_HSE06_MHz": -275, "VASP's_error_percent": {"HSE06": 3, "r²SCAN": 15, "PBEsol": 6}}, "with pure p spin": {"all_electron_a_in_HSE06_MHz": -58.8, "VASP's_error_percent": {"HSE06": 5, "r²SCAN": 69, "PBEsol": 19}}, "VASP's_error_in_b_in_HSE06_percent": 2}}, "²⁹Si": {"I": "1/2", "γ/2π_MHz/T": -8.465, "natural_abundance_percent": 4.6832, "tests_on_radicals": {"with s-like spin": {"all_electron_a_in_HSE06_MHz": -416, "VASP's_error_percent": {"HSE06": 1, "r²SCAN": -5, "PBEsol": 2}}, "with pure p spin": {"all_electron_a_in_HSE06_MHz": -145, "VASP's_error_percent": {"HSE06": 3, "r²SCAN": -15, "PBEsol": 8}}, "VASP's_error_in_b_in_HSE06_percent": -1}}, "¹⁷⁷Hf": {"I": "7/2", "γ/2π_MHz/T": 1.728, "Q_barn": 3.37, "natural_abundance_percent": 18.6, "tests_on_radicals": {"with pure d spin": "none", "with s-like spin": {"all_electron_a_in_HSE06_MHz": 511, "VASP's_error_percent": {"HSE06": 10, "r²SCAN": 10, "PBEsol": 12}}, "VASP's_error_in_b_in_HSE06_percent": -7}}}, "about_the_shells": "No symmetry was imposed on the runs. The approximate point group has those of the crystal's operations that keep the nearby atoms within 0.07 Å (0.2 Å in a flexible network, if its bonds match), and the main spins and their couplings within 15%, in HSE06 or on a mesh if one was run. Spins and tensors are averaged over it, since the supercell and its k-point often have less symmetry than the defect. Where they split like nuclei by more than that, the group found is too low. A shell is the nuclei of one element that lie about as far from the defect's middle and whose principal values match within about 5% of the largest, by symmetry or by chance. Its values are their mean, and its place, neighbours and axis are those of one of them. Only the defect's own atoms, those with the most spin and the most strongly coupled are given, and none that lies nearly as close to the defect's image in the next cell. The values are for one frozen structure, whose spin can be gathered on fewer atoms than ESR finds. A real centre that hops or tunnels between like distortions shows their average, and one on another of the host's sites may differ.", "approximate_point_group": "C1", "shells": [{"nucleus": "¹³⁹La", "count": 1, "role": "the defect's own", "place_Å": "0.70 -1.08 0.32", "from_the_nearest_atom_with_the_most_spin_Å": 4.78, "neighbours": "8 O at 2.33 to 2.47 Å and 1 H at 2.65 Å", "spin_on_each_atom": {"HSE06": 0.007, "DD-PBE0": 0.007, "r²SCAN": 0.01, "PBEsol": 0.013}, "spin_in_its_sphere_in_HSE06": {"s": 0.001, "p": 0.005, "d": 0.001, "f": 0.001}, "isotropic_a_MHz": {"HSE06": 17.7, "DD-PBE0": 17.4, "r²SCAN": 25.8, "PBEsol": 19.5}, "axial_b_MHz": {"HSE06": -3.26, "DD-PBE0": -3.07, "r²SCAN": -4.78, "PBEsol": -5.96}, "principal_values_in_HSE06_MHz": [23.0, 18.9, 11.2], "axis_of_b_in_HSE06": "-0.13 -0.19 0.97"}, {"nucleus": "¹H", "count": 1, "role": "the defect's own", "place_Å": "-0.70 1.08 -0.32", "from_the_nearest_atom_with_the_most_spin_Å": 6.68, "neighbours": "1 O at 0.99 Å and 1 La at 2.65 Å", "spin_on_each_atom": {"HSE06": 0.0, "DD-PBE0": 0.0, "r²SCAN": 0.0, "PBEsol": 0.0}, "isotropic_a_MHz": {"HSE06": -0.03, "DD-PBE0": -0.02, "r²SCAN": -0.05, "PBEsol": -0.06}, "axial_b_MHz": {"HSE06": 0.17, "DD-PBE0": 0.17, "r²SCAN": 0.17, "PBEsol": 0.17}, "principal_values_in_HSE06_MHz": [0.31, -0.22, -0.17], "axis_of_b_in_HSE06": "0.77 -0.64 0.02"}, {"nucleus": "¹⁷O", "count": 1, "role": "the one with the most spin in HSE06", "place_Å": "5.42 -1.17 1.11", "neighbours": "1 Si at 1.65 Å and 1 Hf at 2.09 Å", "spin_on_each_atom": {"HSE06": 0.555, "DD-PBE0": 0.565, "r²SCAN": 0.496, "PBEsol": 0.433}, "spin_in_its_sphere_in_HSE06": {"s": 0.011, "p": 0.475}, "isotropic_a_MHz": {"HSE06": -29.3, "DD-PBE0": -29.9, "r²SCAN": -40.4, "PBEsol": -16.9}, "core's_part_of_a_in_HSE06_MHz": 38.4, "axial_b_MHz": {"HSE06": -45.4, "DD-PBE0": -46.3, "r²SCAN": -40.8, "PBEsol": -34.5}, "principal_values_in_HSE06_MHz": [-120, 16.4, 15.9], "axis_of_b_in_HSE06": "0.58 -0.41 0.70", "quadrupole_coupling_eQVzz/h_MHz": {"HSE06": -9.17, "DD-PBE0": -9.4, "r²SCAN": -7.8, "PBEsol": -6.35}, "η_in_HSE06": 0.8}, {"nucleus": "¹⁷O", "count": 1, "place_Å": "0.86 -5.76 -0.50", "from_the_nearest_atom_with_the_most_spin_Å": 6.67, "neighbours": "1 Si at 1.64 Å and 1 Hf at 2.07 Å", "spin_on_each_atom": {"HSE06": 0.526, "DD-PBE0": 0.534, "r²SCAN": 0.48, "PBEsol": 0.427}, "spin_in_its_sphere_in_HSE06": {"s": 0.012, "p": 0.452}, "isotropic_a_MHz": {"HSE06": -32.4, "DD-PBE0": -33.1, "r²SCAN": -42.7, "PBEsol": -19.8}, "core's_part_of_a_in_HSE06_MHz": 36.5, "axial_b_MHz": {"HSE06": -43.3, "DD-PBE0": -43.9, "r²SCAN": -39.6, "PBEsol": -34.1}, "principal_values_in_HSE06_MHz": [-119, 11.1, 10.6], "axis_of_b_in_HSE06": "-0.42 0.58 0.70", "quadrupole_coupling_eQVzz/h_MHz": {"HSE06": -8.52, "DD-PBE0": -8.7, "r²SCAN": -7.41, "PBEsol": -6.16}, "η_in_HSE06": 0.85}, {"nucleus": "¹⁷O", "count": 1, "place_Å": "1.77 -7.45 -1.61", "from_the_nearest_atom_with_the_most_spin_Å": 7.76, "neighbours": "1 Si at 1.66 Å and 2 Hf at 2.20 to 2.31 Å", "spin_on_each_atom": {"HSE06": 0.388, "DD-PBE0": 0.388, "r²SCAN": 0.372, "PBEsol": 0.349}, "spin_in_its_sphere_in_HSE06": {"s": 0.01, "p": 0.334}, "isotropic_a_MHz": {"HSE06": -29.8, "DD-PBE0": -30.4, "r²SCAN": -36.4, "PBEsol": -19.1}, "core's_part_of_a_in_HSE06_MHz": 27.3, "axial_b_MHz": {"HSE06": -32.3, "DD-PBE0": -32.4, "r²SCAN": -30.8, "PBEsol": -27.9}, "principal_values_in_HSE06_MHz": [-94.4, 2.82, 2.06], "axis_of_b_in_HSE06": "-0.31 0.86 0.42", "quadrupole_coupling_eQVzz/h_MHz": {"HSE06": -4.73, "DD-PBE0": -4.76, "r²SCAN": -4.32, "PBEsol": -3.69}, "η_in_HSE06": 0.96}, {"nucleus": "¹⁷O", "count": 1, "place_Å": "7.14 -2.09 2.23", "from_the_nearest_atom_with_the_most_spin_Å": 2.25, "neighbours": "1 Si at 1.66 Å and 2 Hf at 2.19 to 2.29 Å", "spin_on_each_atom": {"HSE06": 0.343, "DD-PBE0": 0.342, "r²SCAN": 0.333, "PBEsol": 0.315}, "spin_in_its_sphere_in_HSE06": {"s": 0.009, "p": 0.297}, "isotropic_a_MHz": {"HSE06": -27.0, "DD-PBE0": -27.5, "r²SCAN": -32.4, "PBEsol": -17.1}, "core's_part_of_a_in_HSE06_MHz": 24.2, "axial_b_MHz": {"HSE06": -28.7, "DD-PBE0": -28.7, "r²SCAN": -27.6, "PBEsol": -25.1}, "principal_values_in_HSE06_MHz": [-84.4, 2.08, 1.37], "axis_of_b_in_HSE06": "0.86 -0.30 0.41", "quadrupole_coupling_eQVzz/h_MHz": {"HSE06": 4.21, "DD-PBE0": 4.21, "r²SCAN": 3.91, "PBEsol": 3.56}, "η_in_HSE06": 0.89}, {"nucleus": "²⁹Si", "count": 1, "place_Å": "4.01 -0.94 1.92", "from_the_nearest_atom_with_the_most_spin_Å": 1.65, "neighbours": "4 O at 1.60 to 1.65 Å", "spin_on_each_atom": {"HSE06": -0.008, "DD-PBE0": -0.008, "r²SCAN": -0.009, "PBEsol": -0.005}, "spin_in_its_sphere_in_HSE06": {"s": -0.003, "p": -0.007, "d": 0.001}, "isotropic_a_MHz": {"HSE06": 12.3, "DD-PBE0": 12.5, "r²SCAN": 12.0, "PBEsol": 9.61}, "axial_b_MHz": {"HSE06": -0.47, "DD-PBE0": -0.48, "r²SCAN": -0.36, "PBEsol": -0.37}, "principal_values_in_HSE06_MHz": [13.0, 12.6, 11.4], "axis_of_b_in_HSE06": "0.90 -0.12 -0.42"}, {"nucleus": "¹⁷⁷Hf", "count": 1, "place_Å": "7.32 -0.90 0.29", "from_the_nearest_atom_with_the_most_spin_Å": 2.09, "neighbours": "8 O at 2.03 to 2.30 Å", "spin_on_each_atom": {"HSE06": -0.013, "DD-PBE0": -0.013, "r²SCAN": -0.011, "PBEsol": -0.009}, "spin_in_its_sphere_in_HSE06": {"s": -0.001, "p": -0.001, "d": -0.012}, "isotropic_a_MHz": {"HSE06": -8.98, "DD-PBE0": -9.2, "r²SCAN": -8.06, "PBEsol": -6.33}, "axial_b_MHz": {"HSE06": -0.31, "DD-PBE0": -0.32, "r²SCAN": -0.28, "PBEsol": -0.23}, "principal_values_in_HSE06_MHz": [-9.6, -8.92, -8.43]}], "agreement_between_methods": {"about": "Each is against HSE06. The overlap is 1 − Σ|s − s′|/Σ(|s| + |s′|) over all atoms, and is 1 where their spins are the same. The counts and the mean are over the shells above that have a principal value of 5 MHz or more in HSE06, and the mean is of the changes' sizes, in the principal value whose axis lies nearest to that of HSE06's largest. DD-PBE0 has nearly HSE06's share of exact exchange in this host, so their agreement is little test.", "DD-PBE0": {"overlap_of_the_atoms'_spins": 0.99, "shells_with_the_same_sign_of_a": "7 of 7", "same_strongest_shell": true, "mean_change_in_the_largest_principal_value_percent": 2}, "r²SCAN": {"overlap_of_the_atoms'_spins": 0.94, "shells_with_the_same_sign_of_a": "7 of 7", "same_strongest_shell": true, "mean_change_in_the_largest_principal_value_percent": 10}, "PBEsol": {"overlap_of_the_atoms'_spins": 0.86, "shells_with_the_same_sign_of_a": "7 of 7", "same_strongest_shell": false, "mean_change_in_the_largest_principal_value_percent": 25}}, "host_crystal": {"space_group": "I4_1/amd", "primitive_cell_Å": ["3.2906 3.2906 2.9854", "-3.2906 -3.2906 2.9854", "3.2906 -3.2906 -2.9854"], "supercell_matrix": [[3, 1, 1], [-1, 0, 2], [-2, -3, -2]], "nearest_image_Å": 13.7}, "run_times": ["a rough start in PBEsol or PBEsol+U, an HSE06 relaxation, and the couplings in HSE06 and then in the three other methods, in VASP (181 atoms): 44,273 s on 16 vCPUs (AMD EPYC)."]}